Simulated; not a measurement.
{"formula": "Sr4HgSn2", "space_group": "R-3m", "property": "elastic stiffness", "method": {"name": "r²SCAN, from the stresses under strains of about 1% with the atoms relaxed, at 0 K", "program": "dft", "known_error": "In our tests of r²SCAN on semiconductors and insulators without moments, the bulk modulus was typically 6% from the measured one (167 crystals), and the shear modulus 4%, mostly too high (57). The strained cells have tetrahedra with Blöchl's correction."}, "notes": ["The constants are the independent ones, in Voigt's notation, with x along a and y in the plane of a and b.", "The first three moduli are a polycrystal's, as Hill's means of Reuss's and Voigt's bounds, and they give the sound speeds and the Debye temperature. The hydrostatic bulk modulus is a single crystal's, in the limit of zero pressure. The minimum conductivity is Cahill's estimate of what vibrations alone would carry in the same solid fully disordered, at high temperature, and isn't the crystal's.", "An elastically stable crystal can still have unstable vibrations.", "The values leave out spin–orbit coupling."], "caution": "The crystal's structure or ground state is in some doubt; see the notes after the results.", "values": {"bulk_modulus_GPa": 29.6, "shear_modulus_GPa": 21.1, "young_modulus_GPa": 51.1, "poisson_ratio": 0.21, "elastically_stable": true, "elastic_constants_GPa": {"C11": 57.8, "C12": 15.8, "C13": 15.9, "C33": 55.7, "C44": 21.9, "C14": 2.6}, "density_g_per_cm3": 5.05, "hydrostatic_bulk_modulus_GPa": 29.6, "bulk_modulus_bounds_GPa": [29.6, 29.6], "shear_modulus_bounds_GPa": [21.0, 21.2], "universal_anisotropy_index": 0.06, "bulk_over_shear_modulus": 1.4, "young_moduli_along_x_y_z_GPa": [50.4, 50.4, 48.8], "linear_compressibilities_along_x_y_z_per_TPa": [11.1, 11.1, 11.6], "longitudinal_sound_speed_km_per_s": 3.38, "transverse_sound_speed_km_per_s": 2.04, "mean_sound_speed_km_per_s": 2.26, "debye_temperature_K": 202, "minimum_lattice_thermal_conductivity_W_per_m_K": 0.37}, "structure": {"cell": {"a": 5.681, "c": 27.804}, "sites": [["Sr", "6c", 0, 0, 0.1242], ["Sr", "6c", 0, 0, 0.3744], ["Hg", "3a", 0, 0, 0], ["Sn", "6c", 0, 0, 0.2486]], "relaxed_in": "r²SCAN", "starting_structure": "a calculated one from the Alexandria database"}, "ground_state": {"method": "r²SCAN", "program": "dft", "energy_above_hull_meV_per_atom": 6, "magnetic_order": "none"}, "notes_on_the_results": {"notes": ["The remaining notes are on the crystal's structure and ground state.", "In r²SCAN, a gap as narrow as this crystal's is often half the real one, or less."]}, "run_times": {"this_property": ["r²SCAN relaxation in a fixed cell for the elastic constants, 4 runs (7 atoms, 12×12×12 k-mesh, 3 steps): 66 to 81 s each on 16 vCPUs (Intel Xeon), summing to 4.9 min."]}}